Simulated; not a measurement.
{"formula": "C20H18Fe3N4O18", "space_group": "P-1", "property": "electric field gradients and quadrupole couplings", "method": {"name": "r²SCAN+rVV10", "program": "dft", "known_error": "In our tests on 74 crystals, none a known magnet or with a U, 83 quadrupole couplings lay typically 10% from the measured ones, but small ones can be far off, and in four salts with nearly degenerate d orbitals Fe's Mössbauer splittings were mostly 1.6 to 3 times too large."}, "notes": ["The gradients are for atoms at rest. Vzz is the tensor's principal value of largest size. A coupling is the size of eQVzz/h, for the isotope's tabulated quadrupole moment Q (Stone, IAEA, INDC(NDS)-0833, 2021). A site's number counts its element's sites in the structure's order.", "The gradients are those of the magnetic state, whose order, uneven filling of the orbitals or slight distortion can give a site a gradient or an asymmetry that the structure's symmetry forbids. Where it makes a site's atoms differ, the largest is given. An NQR line leaves out the hyperfine field of that order, which would split it.", "Our tests had no ²H, and no ¹⁴N in a molecule. Where water or a CH₃, NH₃ or NH₄ group turns, a measured coupling is an average, and can be far smaller.", "The remaining notes are on the crystal's structure and ground state.", "Without a U, the gap in r²SCAN+rVV10 of a compound with moments on an open d shell can be several times too narrow.", "r²SCAN+rVV10 can choose the wrong magnetic order, or give one to a crystal that really has none."], "caution": "Some of these results are doubtful; see the notes after them.", "values": {"sites": {"N1": {"Vzz_1e21_V_per_m2": 9.14, "asymmetry": 0.46, "Vzz_axis": "at 49° to its shortest bond (to C)", "isotope": "14N", "quadrupole_coupling_size_MHz": 4.52, "highest_NQR_line_MHz": 3.91}, "N2": {"Vzz_1e21_V_per_m2": -7.25, "asymmetry": 0.78, "Vzz_axis": "at 89° to the line to its nearest atom, an H", "isotope": "14N", "quadrupole_coupling_size_MHz": 3.58, "highest_NQR_line_MHz": 3.38}, "H1": {"Vzz_1e21_V_per_m2": 2.27, "asymmetry": 0.15, "isotope": "2H", "quadrupole_coupling_size_MHz": 0.157, "highest_NQR_line_MHz": 0.123}, "H2": {"Vzz_1e21_V_per_m2": 2.85, "asymmetry": 0.03, "isotope": "2H", "quadrupole_coupling_size_MHz": 0.197, "highest_NQR_line_MHz": 0.149}, "H3": {"Vzz_1e21_V_per_m2": 3.28, "asymmetry": 0.11, "isotope": "2H", "quadrupole_coupling_size_MHz": 0.226, "highest_NQR_line_MHz": 0.176}, "H4": {"Vzz_1e21_V_per_m2": 3.18, "asymmetry": 0.09, "isotope": "2H", "quadrupole_coupling_size_MHz": 0.22, "highest_NQR_line_MHz": 0.17}, "H5": {"Vzz_1e21_V_per_m2": 2.74, "asymmetry": 0.12, "isotope": "2H", "quadrupole_coupling_size_MHz": 0.189, "highest_NQR_line_MHz": 0.148}, "H6": {"Vzz_1e21_V_per_m2": 3.57, "asymmetry": 0.12, "isotope": "2H", "quadrupole_coupling_size_MHz": 0.247, "highest_NQR_line_MHz": 0.193}, "H7": {"Vzz_1e21_V_per_m2": 2.82, "asymmetry": 0.07, "isotope": "2H", "quadrupole_coupling_size_MHz": 0.195, "highest_NQR_line_MHz": 0.149}, "H8": {"Vzz_1e21_V_per_m2": 3.31, "asymmetry": 0.17, "isotope": "2H", "quadrupole_coupling_size_MHz": 0.229, "highest_NQR_line_MHz": 0.181}, "H9": {"Vzz_1e21_V_per_m2": 3.38, "asymmetry": 0.11, "isotope": "2H", "quadrupole_coupling_size_MHz": 0.234, "highest_NQR_line_MHz": 0.182}, "Fe1": {"Vzz_1e21_V_per_m2": 21.0, "asymmetry": 0.22}, "Fe2": {"Vzz_1e21_V_per_m2": 14.1, "asymmetry": 0.18}, "C1": {"Vzz_1e21_V_per_m2": 3.16, "asymmetry": 0.55}, "C2": {"Vzz_1e21_V_per_m2": 3.38, "asymmetry": 0.1}, "C3": {"Vzz_1e21_V_per_m2": 2.35, "asymmetry": 0.42}, "C4": {"Vzz_1e21_V_per_m2": 2.07, "asymmetry": 0.76}, "C5": {"Vzz_1e21_V_per_m2": 2.26, "asymmetry": 0.28}, "C6": {"Vzz_1e21_V_per_m2": 2.61, "asymmetry": 0.31}, "C7": {"Vzz_1e21_V_per_m2": 3.84, "asymmetry": 0.3}, "C8": {"Vzz_1e21_V_per_m2": 2.14, "asymmetry": 0.42}, "C9": {"Vzz_1e21_V_per_m2": 2.95, "asymmetry": 0.2}, "C10": {"Vzz_1e21_V_per_m2": -2.37, "asymmetry": 0.96}, "O1": {"Vzz_1e21_V_per_m2": -12.8, "asymmetry": 0.75, "isotope": "17O", "quadrupole_coupling_size_MHz": 7.91, "highest_NQR_line_MHz": 2.18}, "O2": {"Vzz_1e21_V_per_m2": -9.73, "asymmetry": 0.93, "isotope": "17O", "quadrupole_coupling_size_MHz": 6.02, "highest_NQR_line_MHz": 1.61}, "O3": {"Vzz_1e21_V_per_m2": 10.5, "asymmetry": 0.95, "isotope": "17O", "quadrupole_coupling_size_MHz": 6.52, "highest_NQR_line_MHz": 1.74}, "O4": {"Vzz_1e21_V_per_m2": 12.0, "asymmetry": 0.36, "isotope": "17O", "quadrupole_coupling_size_MHz": 7.45, "highest_NQR_line_MHz": 2.18}, "O5": {"Vzz_1e21_V_per_m2": -13.0, "asymmetry": 0.84, "isotope": "17O", "quadrupole_coupling_size_MHz": 8.05, "highest_NQR_line_MHz": 2.18}, "O6": {"Vzz_1e21_V_per_m2": -10.9, "asymmetry": 0.89, "isotope": "17O", "quadrupole_coupling_size_MHz": 6.74, "highest_NQR_line_MHz": 1.81}, "O7": {"Vzz_1e21_V_per_m2": -11.5, "asymmetry": 0.82, "isotope": "17O", "quadrupole_coupling_size_MHz": 7.12, "highest_NQR_line_MHz": 1.94}, "O8": {"Vzz_1e21_V_per_m2": 12.5, "asymmetry": 0.99, "isotope": "17O", "quadrupole_coupling_size_MHz": 7.74, "highest_NQR_line_MHz": 2.05}, "O9": {"Vzz_1e21_V_per_m2": -12.1, "asymmetry": 0.69, "isotope": "17O", "quadrupole_coupling_size_MHz": 7.51, "highest_NQR_line_MHz": 2.09}}}, "structure": {"cell": {"a": 6.336, "b": 9.374, "c": 10.092, "alpha": 107.42, "beta": 90.23, "gamma": 102.05}, "sites": [["N", "2i", 0.271, 0.5083, 0.7695], ["N", "2i", 0.3314, 0.6629, 0.7953], ["H", "2i", -0.0056, 0.0128, 0.7289], ["H", "2i", 0.1568, 0.2709, 0.362], ["H", "2i", 0.1905, 0.1186, 0.4743], ["H", "2i", 0.2317, 0.0018, 0.7778], ["H", "2i", 0.2375, 0.8532, 0.0818], ["H", "2i", 0.3371, 0.0626, 0.3531], ["H", "2i", 0.3603, 0.8361, 0.4728], ["H", "2i", 0.3597, 0.7253, 0.8977], ["H", "2i", 0.4024, 1.0112, 0.1063], ["Fe", "1a", 0, 0, 0], ["Fe", "2i", 0.2053, 0.304, 0.8364], ["C", "2i", 0.1905, 0.3559, 0.1353], ["C", "2i", 0.2033, 0.3942, 0.3874], ["C", "2i", 0.2236, 0.4594, 0.2808], ["C", "2i", 0.2316, 0.4203, 0.6378], ["C", "2i", 0.2457, 0.4855, 0.5256], ["C", "2i", 0.2821, 0.6204, 0.3116], ["C", "2i", 0.3036, 0.6964, 0.1994], ["C", "2i", 0.3059, 0.6463, 0.5567], ["C", "2i", 0.3206, 0.7124, 0.4486], ["C", "2i", 0.3552, 0.7392, 0.7003], ["O", "2i", 0.1154, 0.2155, 0.117], ["O", "2i", 0.1122, 0.0544, 0.8076], ["O", "2i", 0.1353, 0.7207, 0.1499], ["O", "2i", 0.1805, 0.2753, 0.622], ["O", "2i", 0.1975, 0.0339, 0.3899], ["O", "2i", 0.2448, 0.4149, 0.0396], ["O", "2i", 0.2848, 0.9387, 0.0414], ["O", "2i", 0.4217, 0.8841, 0.7386], ["O", "2i", 0.4879, 0.7449, 0.1646]], "relaxed_in": "r²SCAN+rVV10", "starting_structure": "a measured one from the Crystallography Open Database"}, "ground_state": {"method": "r²SCAN+rVV10", "program": "dft", "energy_above_hull_meV_per_atom": 166, "magnetic_order": "antiferromagnetic"}, "notes_on_the_results": {"notes": ["By Löwdin's projections, N1's p orbital along the axis of Vzz holds 1.01 electrons, and the two across it 1.45 each on average; N2's p orbital along the axis of Vzz holds 1.52 electrons, and the two across it 1.19 each on average. These counts move charge from anions to cations, so they compare only between sites with like neighbours, and to about 0.03 electron. In our tests such counts followed large changes of a gradient, but not always those of about 10%.", "Where the asymmetry is near 1, Vzz's sign and axis say little."]}, "run_times": {"this_property": ["r²SCAN+rVV10 single point with electric field gradients (126 atoms, 48 k-points, spin-polarised): 8.7 min on 16 vCPUs (AMD EPYC).", "r²SCAN+rVV10 single point (126 atoms, 48 k-points, spin-polarised): 14 min on 16 vCPUs (AMD EPYC).", "Together these used 6.0 vCPU-hours."]}}